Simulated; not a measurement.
{"formula": "InPO4·H2O", "space_group": "P-1", "property": "orbital make-up of the electronic states", "method": {"name": "r²SCAN, with Löwdin's projections of the states", "program": "our DFT code", "known_error": "In our tests on 61 crystals, our DFT code and VASP agreed within 0.05 eV on a centre and 1 point on a share nine times in ten, but another choice of orbitals often changes a share by 10 to 60% of itself, and typically moves a centre by 0.1 eV, or by 0.3 for an early metal's d and 0.7 for a metal's p."}, "notes": ["Our DFT code projects the states on free atoms' orbitals, made orthogonal by Löwdin's method, and our own script averages over energy, so counts and shares are approximate.", "A shell's centre is the mean energy of the middle 80% of its filled states, over all its element's atoms, and its marks are the means around their 10% and 90% points. Its count includes its share of the bonds, so a formally empty shell has one too.", "What a shell has below the lowest energy that is counted, as in the 2s bands of N, O and F, is left out, so its count can be short.", "Energies are from the valence-band top, and states are counted down to −12 eV, or −17 for In 5s. A shell may have gaps between its marks, so its centre is a mean and needn't be a level. Weight in a distant band can pull a mark far out, and the centre too.", "The shares of the highest filled and the lowest empty state are means over any states that are degenerate with them. Those within 0.3 eV can differ, since a flatter band nearby can outweigh that state.", "The rest of the states lies in shells that aren't named, such as most elements' outer s, or in no orbital, as between the atoms.", "These states are calculated without spin–orbit coupling, which would split In 5p.", "The remaining notes are on the crystal's structure and ground state.", "The gap in r²SCAN is typically 20 to 30% too narrow, by our tests."], "values": {"filled_shells": {"In 5s": {"electrons_per_atom": 0.5, "centre_eV": -6.15, "lower_mark_eV": -8.2, "upper_mark_eV": -2.8}, "In 5p": {"electrons_per_atom": 0.7, "centre_eV": -4.38, "lower_mark_eV": -7.2, "upper_mark_eV": -1.9}, "H 1s": {"electrons_per_atom": 0.4, "centre_eV": -6.89, "lower_mark_eV": -7.7, "upper_mark_eV": -3.9}, "P 3p": {"electrons_per_atom": 1.0, "centre_eV": -4.69, "lower_mark_eV": -6.3, "upper_mark_eV": -2.4}, "O 2p": {"electrons_per_atom": 5.0, "centre_eV": -2.7, "lower_mark_eV": -6.7, "upper_mark_eV": -0.4}}, "shares_within_0.3_eV_of_the_valence_band_top_percent": {"O 2p": 97, "In 5p": 1, "the rest": 2}, "shares_within_0.3_eV_of_the_conduction_band_bottom_percent": {"In 5s": 50, "O 2p": 7, "H 1s": 7, "In 5p": 2, "P 3p": 1, "the rest": 33}, "shares_of_the_highest_filled_state_percent": {"O 2p": 97, "In 5p": 1, "the rest": 2}, "shares_of_the_lowest_empty_state_percent": {"In 5s": 51, "H 1s": 8, "O 2p": 6, "the rest": 35}}, "structure": {"cell": {"a": 5.452, "b": 5.532, "c": 6.565, "alpha": 97.46, "beta": 94.56, "gamma": 107.35}, "sites": [["In", "2i", 0.1402, 0.232, 0.2203], ["H", "2i", 0.4161, 0.8733, 0.7873], ["H", "2i", 0.407, 0.8533, 0.2529], ["P", "2i", 0.2317, 0.3762, 0.7446], ["O", "2i", 0.0842, 0.2709, 0.5307], ["O", "2i", 0.1391, 0.1605, 0.8816], ["O", "2i", 0.1715, 0.618, 0.8412], ["O", "2i", 0.4232, 0.0366, 0.2646], ["O", "2i", 0.4732, 0.5646, 0.2507]], "relaxed_in": "r²SCAN", "starting_structure": "a calculated one from the Alexandria database"}, "ground_state": {"method": "r²SCAN", "program": "our DFT code", "energy_above_hull_meV_per_atom": 0, "magnetic_order": "none"}, "run_times": {"this_property": ["Our DFT code, r²SCAN single point with density of states (18 atoms, 100 k-points, 1,089-point k-mesh for the density of states): 56 s on 16 vCPUs (Intel Xeon)."]}}